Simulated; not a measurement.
{"formula": "BaGaAsF", "space_group": "P4/nmm", "property": "Bader charges", "method": {"name": "r²SCAN, with Bader's analysis of the density", "program": "our DFT code", "known_error": "In our tests on over 100 crystals, our DFT code's and VASP's mean charges of an element differed by 0.01 e in the median, and by about 0.3 e at most, in perchlorates, where our DFT code's match a calculation with all the electrons."}, "notes": ["A Bader charge is not an oxidation state: in a salt it's usually smaller, and in an alloy it also counts how the atoms share the space.", "Our own script averages the atoms' charges, and gives any maximum of the density on a bond between two like atoms of a non-metal or metalloid to those atoms.", "Electrons between the atoms, as in an electride, count as an atom's unless the density has a maximum there."], "structure": {"origin_choice": 2, "cell": {"a": 4.645, "c": 8.331}, "sites": [["Ba", "2c", 0.25, 0.25, 0.3397], ["Ga", "2a", 0.75, 0.25, 0], ["As", "2c", 0.25, 0.25, 0.8568], ["F", "2b", 0.75, 0.25, 0.5]], "relaxed_in": "r²SCAN", "starting_structure": "a calculated one from the Alexandria database"}, "values": {"mean_charges_e": {"Ba": 1.57, "Ga": 0.3, "As": -1.0, "F": -0.87}, "mean_basin_volumes_Å3": {"Ba": 25.6, "Ga": 18.4, "As": 30.4, "F": 15.5}}, "ground_state": {"method": "r²SCAN", "program": "our DFT code", "energy_above_hull_meV_per_atom": 93, "magnetic_order": "none"}, "run_times": {"this_property": ["Our DFT code, r²SCAN single point with Bader charges (8 atoms, 486 k-points): 9 s on 4 vCPUs (AMD EPYC)."]}}